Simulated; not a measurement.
{"formula": "CaSiO3", "space_group": "P-1", "property": "Raman spectrum", "method": {"name": "harmonic modes at Γ, from force constants, Born charges and Raman tensors by perturbation theory in r²SCAN, with Placzek's formula for a powder's areas at 532 nm and 300 K, off resonance", "program": "The DFT code, with our own scripts for the modes, their symmetries and their areas", "known_error": "In our tests on 40 insulators, half of 110 measured Raman lines were met within 1.4%, and nine in ten within 7%; the line of largest area was the one that is measured strongest in 8 of 10 crystals (whose spectra we took from memory), and no efficiency was set against a measured one."}, "notes": ["Strongest means of largest area. Widths aren't calculated, and a narrow line may stand taller.", "Only a few kinds of bond are examined in naming a mode's motion, so it may also stretch others.", "The remaining notes are on the crystal's structure and ground state.", "The gap in r²SCAN is typically 20 to 30% too narrow, by our tests."], "caution": "Some of these results are doubtful; see the notes after them.", "structure": {"cell": {"a": 7.075, "b": 7.32, "c": 7.925, "alpha": 103.42, "beta": 95.33, "gamma": 90.05}, "sites": [["Ca", "2i", 0.0289, 0.2509, 0.0054], ["Ca", "2i", 0.2602, 0.9235, 0.6996], ["Ca", "2i", 0.2633, 0.4293, 0.7039], ["Si", "2i", 0.2302, 0.5462, 0.3152], ["Si", "2i", 0.2308, 0.1119, 0.3149], ["Si", "2i", 0.4434, 0.7763, 0.103], ["O", "2i", 0.0346, 0.5634, 0.1983], ["O", "2i", 0.0357, 0.036, 0.1963], ["O", "2i", 0.2348, 0.1266, 0.5183], ["O", "2i", 0.2358, 0.6328, 0.5199], ["O", "2i", 0.2724, 0.3208, 0.2801], ["O", "2i", 0.2998, 0.731, 0.9288], ["O", "2i", 0.3298, 0.2267, 0.9021], ["O", "2i", 0.4063, 0.6293, 0.2296], ["O", "2i", 0.4075, 0.9877, 0.2273]], "relaxed_in": "r²SCAN", "starting_structure": "a measured one from the Crystallography Open Database"}, "values": {"lines_allowed_by_symmetry": 45, "strongest_line_cm-1": 968, "strongest_line_percent_of_area": 23, "strongest_line_efficiency_1e-9_per_cm_per_sr": 20, "total_efficiency_1e-9_per_cm_per_sr": 87, "lines": [{"frequency_cm-1": 81, "symmetry": "Ag", "area_percent_of_strongest": 2, "kinetic_energy_and_motion": "Ca 41%, O 38%, Si 21%"}, {"frequency_cm-1": 102, "symmetry": "Ag", "area_percent_of_strongest": 7, "kinetic_energy_and_motion": "O 62%, Ca 28%"}, {"frequency_cm-1": 109, "symmetry": "Ag", "area_percent_of_strongest": 2, "kinetic_energy_and_motion": "O 55%, Si 31%"}, {"frequency_cm-1": 111, "symmetry": "Ag", "area_percent_of_strongest": 10, "kinetic_energy_and_motion": "O 51%, Ca 32%, Si 18%"}, {"frequency_cm-1": 149, "symmetry": "Ag", "area_percent_of_strongest": 5, "kinetic_energy_and_motion": "O 52%, Ca 41%"}, {"frequency_cm-1": 158, "symmetry": "Ag", "area_percent_of_strongest": 2, "kinetic_energy_and_motion": "O 55%, Ca 41%"}, {"frequency_cm-1": 166, "symmetry": "Ag", "area_percent_of_strongest": 5, "kinetic_energy_and_motion": "O 50%, Ca 36%"}, {"frequency_cm-1": 168, "symmetry": "Ag", "area_percent_of_strongest": 4, "kinetic_energy_and_motion": "Ca 58%, O 33%"}, {"frequency_cm-1": 178, "symmetry": "Ag", "area_percent_of_strongest": 1, "kinetic_energy_and_motion": "O 65%, Si 19%, Ca 17%"}, {"frequency_cm-1": 190, "symmetry": "Ag", "area_percent_of_strongest": 3, "kinetic_energy_and_motion": "O 44%, Ca 32%, Si 23%"}, {"frequency_cm-1": 199, "symmetry": "Ag", "area_percent_of_strongest": 2, "kinetic_energy_and_motion": "Ca 82%"}, {"frequency_cm-1": 223, "symmetry": "Ag", "area_percent_of_strongest": 4, "kinetic_energy_and_motion": "Ca 48%, O 44%"}, {"frequency_cm-1": 235, "symmetry": "Ag", "area_percent_of_strongest": 6, "kinetic_energy_and_motion": "Ca 57%, O 38%"}, {"frequency_cm-1": 249, "symmetry": "Ag", "area_percent_of_strongest": 4, "kinetic_energy_and_motion": "Ca 59%, O 35%"}, {"frequency_cm-1": 252, "symmetry": "Ag", "area_percent_of_strongest": 2, "kinetic_energy_and_motion": "O 46%, Ca 42%"}, {"frequency_cm-1": 266, "symmetry": "Ag", "area_percent_of_strongest": 3, "kinetic_energy_and_motion": "O 66%, Ca 29%"}, {"frequency_cm-1": 281, "symmetry": "Ag", "area_percent_of_strongest": 2, "kinetic_energy_and_motion": "Ca 57%, O 28%, Si 16%"}, {"frequency_cm-1": 291, "symmetry": "Ag", "area_percent_of_strongest": 3, "kinetic_energy_and_motion": "O 59%, Ca 33%"}, {"frequency_cm-1": 303, "symmetry": "Ag", "area_percent_of_strongest": 7, "kinetic_energy_and_motion": "O 60%, Ca 35%"}, {"frequency_cm-1": 318, "symmetry": "Ag", "area_percent_of_strongest": 13, "kinetic_energy_and_motion": "O 61%, Ca 33%"}, {"frequency_cm-1": 326, "symmetry": "Ag", "area_percent_of_strongest": 11, "kinetic_energy_and_motion": "O 78%"}, {"frequency_cm-1": 335, "symmetry": "Ag", "area_percent_of_strongest": 24, "kinetic_energy_and_motion": "O 75%, Ca 18%"}, {"frequency_cm-1": 339, "symmetry": "Ag", "area_percent_of_strongest": 13, "kinetic_energy_and_motion": "O 78%"}, {"frequency_cm-1": 387, "symmetry": "Ag", "area_percent_of_strongest": 3, "kinetic_energy_and_motion": "O 93%"}, {"frequency_cm-1": 402, "symmetry": "Ag", "area_percent_of_strongest": 17, "kinetic_energy_and_motion": "O 72%, Si 19%"}, {"frequency_cm-1": 411, "symmetry": "Ag", "area_percent_of_strongest": 32, "kinetic_energy_and_motion": "O 75%, Si 16%"}, {"frequency_cm-1": 441, "symmetry": "Ag", "area_percent_of_strongest": 2, "kinetic_energy_and_motion": "O 88%"}, {"frequency_cm-1": 464, "symmetry": "Ag", "area_percent_of_strongest": 4, "kinetic_energy_and_motion": "O 65%, Si 33%"}, {"frequency_cm-1": 473, "symmetry": "Ag", "area_percent_of_strongest": 1, "kinetic_energy_and_motion": "O 67%, Si 29%"}, {"frequency_cm-1": 485, "symmetry": "Ag", "area_percent_of_strongest": 2, "kinetic_energy_and_motion": "O 69%, Si 30%"}, {"frequency_cm-1": 493, "symmetry": "Ag", "area_percent_of_strongest": 1, "kinetic_energy_and_motion": "O 75%, Si 21%"}, {"frequency_cm-1": 506, "symmetry": "Ag", "area_percent_of_strongest": 5, "kinetic_energy_and_motion": "O 79%, Si 18%"}, {"frequency_cm-1": 575, "symmetry": "Ag", "area_percent_of_strongest": 5, "kinetic_energy_and_motion": "O 77%, Si 19%"}, {"frequency_cm-1": 632, "symmetry": "Ag", "area_percent_of_strongest": 75, "kinetic_energy_and_motion": "O 68%, Si 32%"}, {"frequency_cm-1": 686, "symmetry": "Ag", "area_percent_of_strongest": 5, "kinetic_energy_and_motion": "Si 69%, O 30%"}, {"frequency_cm-1": 707, "symmetry": "Ag", "area_percent_of_strongest": 1, "kinetic_energy_and_motion": "Si 62%, O 37%"}, {"frequency_cm-1": 890, "symmetry": "Ag", "area_percent_of_strongest": 5, "kinetic_energy_and_motion": "O 69%, Si 31%; stretches Si–O"}, {"frequency_cm-1": 907, "symmetry": "Ag", "area_percent_of_strongest": "<1", "kinetic_energy_and_motion": "O 72%, Si 28%; stretches Si–O"}, {"frequency_cm-1": 936, "symmetry": "Ag", "area_percent_of_strongest": "<1", "kinetic_energy_and_motion": "O 78%, Si 22%; stretches Si–O"}, {"frequency_cm-1": 968, "symmetry": "Ag", "area_percent_of_strongest": 100, "kinetic_energy_and_motion": "O 70%, Si 30%; stretches Si–O"}, {"frequency_cm-1": 998, "symmetry": "Ag", "area_percent_of_strongest": 9, "kinetic_energy_and_motion": "O 59%, Si 40%; stretches Si–O"}, {"frequency_cm-1": 1020, "symmetry": "Ag", "area_percent_of_strongest": 7, "kinetic_energy_and_motion": "O 57%, Si 42%; stretches Si–O"}, {"frequency_cm-1": 1024, "symmetry": "Ag", "area_percent_of_strongest": 2, "kinetic_energy_and_motion": "O 73%, Si 27%; stretches Si–O"}, {"frequency_cm-1": 1043, "symmetry": "Ag", "area_percent_of_strongest": 26, "kinetic_energy_and_motion": "O 56%, Si 44%; stretches Si–O"}, {"frequency_cm-1": 1070, "symmetry": "Ag", "area_percent_of_strongest": 1, "kinetic_energy_and_motion": "O 84%, Si 15%; stretches Si–O"}], "optical_modes_by_where_symmetry_allows_them": {"Raman": "45Ag", "infrared": "42Au"}, "mean_electronic_permittivity": 2.71}, "ground_state": {"method": "r²SCAN", "program": "dft", "energy_above_hull_meV_per_atom": 0, "magnetic_order": "none"}, "notes_on_the_results": {"notes": ["The line at 632 cm⁻¹ is 75% as strong as the strongest, so the calculation's error could make them change places.", "In the vibration at 968 cm⁻¹, with the largest move of an atom taken as 0.1 Å, the first-order changes of length include −0.04 to +0.15 Å for Si–O (1.59 to 1.67 Å long, and changing most at 1.62) and −0.07 to 0.00 Å for Ca–O (2.27 to 2.60 Å long, and changing most at 2.34).", "For the three strongest lines, the sites with at least 15% of the kinetic energy are: O2 (21%) and O1 (17%) in the Ag line at 968 cm⁻¹; O8 (18%) and O9 (17%) in the Ag line at 632 cm⁻¹; O2 (21%) in the Ag line at 411 cm⁻¹. An element's sites are numbered in the structure's order.", "A separate calculation of its harmonic spectrum, by frozen waves, found no imaginary mode at its own wavevectors."]}, "run_times": {"this_property": ["r²SCAN DFPT Γ-point phonons, permittivity and Born charges with their ground state (30 atoms, 24 k-points, further k-points of its own for the field's response): 79 s on 16 vCPUs (Intel Xeon).", "r²SCAN DFPT Raman tensors and χ⁽²⁾ with their ground state (30 atoms, 18 k-points, 3×3×3 k-mesh for the density and further k-points of its own for the field's response): 3.4 min on 16 vCPUs (Intel Xeon).", "Together these used 75 vCPU-minutes."]}}